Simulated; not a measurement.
{"property": "hyperfine couplings of a paramagnetic defect, as ESR and ENDOR would see them", "host": "zinc-blende GaAs", "formula": "GaAs", "defect": "O on a site of As next to Si on a site of Ga", "symbol": "O_As–Si_Ga", "charge": 1, "spin_S": "1/2", "method": "Every coupling is calculated by DFT, and not measured, in the plane-wave PAW program VASP 6.6.1 (a patched build), with the tensors as in Szász, Hornos, Marsman and Gali (Phys. Rev. B 88, 075202). Each is under its method's name: the screened hybrid HSE06; DD-PBE0, an unscreened hybrid with a share of 1/ε∞ = 0.086 of exact exchange (with ε∞ from r²SCAN in our DFT code); the meta-GGA r²SCAN; or the GGA PBEsol. With less exact exchange a trapped carrier tends to spread further. The cell has 216 sites, on r²SCAN's lattice from our DFT code, with one mean-value k-point, a cutoff of 400 eV and the PAW files As_GW, Ga_GW, O and Si_GW. The starting structure and the spin came from an earlier search over sites, shapes and spins, in r²SCAN and HSE06 in our DFT code. HSE06 relaxed it at that spin, aiming at forces under 0.05 eV/Å. Each method was then made self-consistent at that one structure and spin, from HSE06's orbitals. To show the one k-point's error, which is probably smaller in the hybrids, PBEsol was also run on a 2×2×2 Monkhorst–Pack mesh. The contact term includes VASP's perturbative term for the core's polarisation at O, which VASP finds with a GGA's potential in every method. It leaves out the frozen core's polarisation at As, Ga and Si. No quadrupole coupling is given for Ga, as the field gradient there depends too much on the PAW file or on spin–orbit coupling. The calculation is scalar-relativistic, with no spin–orbit coupling, and so has no g shift and no orbital term. It has no vibrations either. Nuclear spins, moments and abundances are from EasySpin's table, after Stone (IAEA INDC(NDS)-0658 and 0650).", "lab_check": "For nuclei other than transition-metal guests' own, the method passed its check against 73 measured couplings of 45 centres: HSE06's median error in a coupling's size was 7%, with 65 within 30%. DD-PBE0's was 7%, r²SCAN's 10% and PBEsol's 19%. HSE06's median error in 16 measured quadrupole couplings' sizes was 8%, and 58 of 71 centres had the point group of their source's model. Signs weren't checked, and many of the measured values were read from abstracts or from others' tables. Another 8 measured centres have no finished calculation.", "known_error": "In tests in HSE06 on a few centres, the largest coupling of the atom with the most spin changed by up to 7% in a cell twice as large (5 centres, in SiC, AlN, Si₃N₄ and HfO₂), by up to 3% with a higher cutoff and finer grids (9 centres), and by under 1% when relaxed further (10). In the first two of those tests, weaker couplings changed by up to 11% and 6%. All of those were at the Γ point. For five more centres in smaller cells of InGaZnO₄, In₂O₃ and ZnO, three of them at a mean-value point, the higher cutoff and finer grids changed none by over 4%. In narrower gaps the spin reaches further, and the errors are larger: for Se⁺ in Si, in PBEsol, 512 sites on a mesh changed the nearest Si's coupling by about 20%, and a weaker one by over a factor of two. Each PAW file was tested on a few small radicals or free ions, against all-electron X2C in PySCF in the same functional, with the coupling's operator by our own code. Each isotope below has VASP's error in a for the worst test with s-like spin, and for the worst with pure p or d spin, whose a comes from polarisation alone, where there was such a test. Those errors are percentages of the all-electron HSE06 value, and a positive one lies on the side away from zero. With p or d spin, much of r²SCAN's and PBEsol's difference from HSE06 in a is this error in the core's treatment, so b and the atoms' spins compare the functionals more fairly. The field gradients weren't tested in that way. Quadrupole couplings of B, Zn, Ga, Ge and In may be somewhat off. Searching 61 defects again, with three times the random moves, found a lower state at 7 of their 183 stable charges (4%).", "definitions": "Couplings are for H = S·A·I, with the state's whole spin S, and include the sign of the isotope's magnetic moment. The isotropic part a is the contact term. The axial part b is half of the dipolar principal value of largest size, so an axial tensor has a + 2b along its axis and a − b across it. At g = 2, 28.0 MHz splits a line by 1 mT. Vzz is the electric field gradient's principal value of largest size, and η is |Vxx − Vyy|/|Vzz|. In the methods other than HSE06, b and Vzz are from the principal values whose axes lie nearest to HSE06's. An atom's spin is the net spin, in electrons, of all the space that is nearer to it than to any other atom, so a vacancy's is shared among its neighbours. The parts by angular momentum are those within its PAW sphere, which misses much of a diffuse orbital and can take in some of a neighbour's. Places are in Å from the defect's middle. They and the axes are in the Cartesian frame of the primitive cell below. A small v is a vacancy.", "notes": ["In the search this charge was never the lowest, at any Fermi level in the gap, so it would be seen only out of equilibrium, as after light or irradiation."], "structure_in_HSE06": {"in_words": "One O lies 0.93 Å from a 4-fold site of As, with 1 Si at 1.62 Å and 1 Ga at 1.98 Å. One Si lies 0.30 Å from a 4-fold site of Ga, with 1 O at 1.62 Å and 3 As at 2.38 to 2.48 Å. Those two atoms are 1.62 Å apart.", "atoms_as_element_x_y_z_spin": ["O -0.55 0.51 -0.32 0.07", "Si 0.55 -0.51 0.32 0.01", "Ga -1.82 1.90 0.27 0.02", "As -0.63 -2.09 1.65 0.00", "As 2.14 0.71 1.62 0.00", "As 1.99 -1.92 -1.11 0.00", "Ga 0.66 2.10 -2.65 0.40", "Ga -2.25 -0.84 -2.85 0.08"]}, "spin_on_all_atoms_by_element": {"HSE06": {"As": 0.28, "Ga": 0.63, "O": 0.07, "Si": 0.01}, "DD-PBE0": {"As": 0.31, "Ga": 0.61, "O": 0.07, "Si": 0.01}, "r²SCAN": {"As": 0.29, "Ga": 0.62, "O": 0.07, "Si": 0.01}, "PBEsol": {"As": 0.32, "Ga": 0.6, "O": 0.07, "Si": 0.01}, "PBEsol on the mesh": {"As": 0.32, "Ga": 0.59, "O": 0.07, "Si": 0.02}}, "isotopes": {"¹⁷O": {"I": "5/2", "γ/2π_MHz/T": -5.774, "Q_barn": -0.0256, "natural_abundance_percent": 0.038, "tests_on_radicals": {"with s-like spin": {"all_electron_a_in_HSE06_MHz": -275, "VASP's_error_percent": {"HSE06": 3, "r²SCAN": 15, "PBEsol": 6}}, "with pure p spin": {"all_electron_a_in_HSE06_MHz": -58.8, "VASP's_error_percent": {"HSE06": 5, "r²SCAN": 69, "PBEsol": 19}}, "VASP's_error_in_b_in_HSE06_percent": 2}}, "²⁹Si": {"I": "1/2", "γ/2π_MHz/T": -8.465, "natural_abundance_percent": 4.6832, "tests_on_radicals": {"with s-like spin": {"all_electron_a_in_HSE06_MHz": -416, "VASP's_error_percent": {"HSE06": 1, "r²SCAN": -5, "PBEsol": 2}}, "with pure p spin": {"all_electron_a_in_HSE06_MHz": -145, "VASP's_error_percent": {"HSE06": 3, "r²SCAN": -15, "PBEsol": 8}}, "VASP's_error_in_b_in_HSE06_percent": -1}}, "⁶⁹Ga": {"I": "3/2", "γ/2π_MHz/T": 10.248, "Q_barn": 0.171, "natural_abundance_percent": 60.108, "tests_on_radicals": {"with s-like spin": {"all_electron_a_in_HSE06_MHz": 1783, "VASP's_error_percent": {"HSE06": 1, "r²SCAN": -4, "PBEsol": 1}}, "with pure p spin": {"all_electron_a_in_HSE06_MHz": -310, "VASP's_error_percent": {"HSE06": 6, "r²SCAN": 39, "PBEsol": 2}}, "VASP's_error_in_b_in_HSE06_percent": 3}}, "⁷⁵As": {"I": "3/2", "γ/2π_MHz/T": 7.315, "Q_barn": 0.314, "natural_abundance_percent": 100.0, "tests_on_radicals": {"with s-like spin": {"all_electron_a_in_HSE06_MHz": 1127, "VASP's_error_percent": {"HSE06": 2, "r²SCAN": -3, "PBEsol": 3}}, "with pure p spin": {"all_electron_a_in_HSE06_MHz": -25.0, "VASP's_error_percent": {"HSE06": 43, "r²SCAN": 218, "PBEsol": -30}}, "VASP's_error_in_b_in_HSE06_percent": 1}}}, "about_the_shells": "No symmetry was imposed on the runs. The approximate point group has those of the crystal's operations that keep the nearby atoms within 0.07 Å (0.2 Å in a flexible network, if its bonds match), and the main spins and their couplings within 15%, in HSE06 or on a mesh if one was run. Spins and tensors are averaged over it, since the supercell and its k-point often have less symmetry than the defect. Where they split like nuclei by more than that, the group found is too low. A shell is the nuclei of one element that lie about as far from the defect's middle and whose principal values match within about 5% of the largest, by symmetry or by chance. Its values are their mean, and its place, neighbours and axis are those of one of them. Only the defect's own atoms, those with the most spin and the most strongly coupled are given, and none that lies nearly as close to the defect's image in the next cell. The values are for one frozen structure, whose spin can be gathered on fewer atoms than ESR finds. A real centre that hops or tunnels between like distortions shows their average, and one on another of the host's sites may differ.", "approximate_point_group": "C1", "shells": [{"nucleus": "¹⁷O", "count": 1, "role": "the defect's own", "place_Å": "-0.55 0.51 -0.32", "from_the_nearest_atom_with_the_most_spin_Å": 3.08, "neighbours": "1 Si at 1.62 Å and 1 Ga at 1.98 Å", "spin_on_each_atom": {"HSE06": 0.074, "DD-PBE0": 0.072, "r²SCAN": 0.072, "PBEsol": 0.071, "PBEsol on the mesh": 0.07}, "spin_in_its_sphere_in_HSE06": {"s": 0.01, "p": 0.021}, "isotropic_a_MHz": {"HSE06": -87.8, "DD-PBE0": -88.1, "r²SCAN": -89.6, "PBEsol": -88.7, "PBEsol on the mesh": -91.7}, "core's_part_of_a_in_HSE06_MHz": 1.86, "axial_b_MHz": {"HSE06": -4.47, "DD-PBE0": -4.36, "r²SCAN": -4.73, "PBEsol": -4.12, "PBEsol on the mesh": -3.82}, "principal_values_in_HSE06_MHz": [-96.7, -83.4, -83.2], "axis_of_b_in_HSE06": "-0.11 -0.49 0.87", "quadrupole_coupling_eQVzz/h_MHz": {"HSE06": -5.84, "DD-PBE0": -5.6, "r²SCAN": -5.6, "PBEsol": -5.34, "PBEsol on the mesh": -5.3}, "η_in_HSE06": 0.34}, {"nucleus": "²⁹Si", "count": 1, "role": "the defect's own", "caution": "Some of these results are doubtful; see the notes after them.", "place_Å": "0.55 -0.51 0.32", "from_the_nearest_atom_with_the_most_spin_Å": 3.96, "neighbours": "1 O at 1.62 Å and 3 As at 2.38 to 2.48 Å", "spin_on_each_atom": {"HSE06": 0.011, "DD-PBE0": 0.013, "r²SCAN": 0.012, "PBEsol": 0.014, "PBEsol on the mesh": 0.016}, "spin_in_its_sphere_in_HSE06": {"p": 0.004}, "isotropic_a_MHz": {"HSE06": -0.05, "DD-PBE0": -0.47, "r²SCAN": -1.65, "PBEsol": -0.7, "PBEsol on the mesh": -7.08}, "axial_b_MHz": {"HSE06": -1.64, "DD-PBE0": -1.87, "r²SCAN": -1.77, "PBEsol": -2.08, "PBEsol on the mesh": -1.69}, "principal_values_in_HSE06_MHz": [-3.33, 1.73, 1.45], "axis_of_b_in_HSE06": "0.74 -0.62 0.25", "notes_on_the_results": {"caution": ["Between the one k-point and the mesh, PBEsol differs by over a third in this shell's largest hyperfine coupling, so every method is rough there."]}}, {"nucleus": "⁶⁹Ga", "count": 1, "role": "the one with the most spin in HSE06", "place_Å": "0.66 2.10 -2.65", "neighbours": "3 As at 2.45 to 2.48 Å", "spin_on_each_atom": {"HSE06": 0.403, "DD-PBE0": 0.355, "r²SCAN": 0.389, "PBEsol": 0.314, "PBEsol on the mesh": 0.321}, "spin_in_its_sphere_in_HSE06": {"s": 0.11, "p": 0.188, "d": -0.001}, "isotropic_a_MHz": {"HSE06": 1725, "DD-PBE0": 1467, "r²SCAN": 1649, "PBEsol": 1240, "PBEsol on the mesh": 1264}, "axial_b_MHz": {"HSE06": 75.9, "DD-PBE0": 68.0, "r²SCAN": 76.5, "PBEsol": 59.9, "PBEsol on the mesh": 61.1}, "principal_values_in_HSE06_MHz": [1877, 1651, 1648], "axis_of_b_in_HSE06": "0.59 0.58 -0.56"}, {"nucleus": "⁷⁵As", "count": 1, "place_Å": "-0.65 3.59 -4.09", "from_the_nearest_atom_with_the_most_spin_Å": 2.45, "neighbours": "4 Ga at 2.44 to 2.45 Å", "spin_on_each_atom": {"HSE06": 0.068, "DD-PBE0": 0.064, "r²SCAN": 0.066, "PBEsol": 0.059, "PBEsol on the mesh": 0.059}, "spin_in_its_sphere_in_HSE06": {"s": 0.004, "p": 0.028, "d": 0.002}, "isotropic_a_MHz": {"HSE06": 90.8, "DD-PBE0": 69.7, "r²SCAN": 91.1, "PBEsol": 52.8, "PBEsol on the mesh": 64.7}, "axial_b_MHz": {"HSE06": 20.8, "DD-PBE0": 20.0, "r²SCAN": 21.1, "PBEsol": 18.3, "PBEsol on the mesh": 17.8}, "principal_values_in_HSE06_MHz": [132, 72.3, 67.8], "axis_of_b_in_HSE06": "-0.44 0.64 -0.63", "quadrupole_coupling_eQVzz/h_MHz": {"HSE06": 18.4, "DD-PBE0": 22.4, "r²SCAN": 19.8, "PBEsol": 25.6, "PBEsol on the mesh": 23.2}, "η_in_HSE06": 0.74}, {"nucleus": "⁶⁹Ga", "count": 1, "place_Å": "3.60 2.16 -5.48", "from_the_nearest_atom_with_the_most_spin_Å": 4.08, "neighbours": "4 As at 2.45 to 2.46 Å", "spin_on_each_atom": {"HSE06": 0.024, "DD-PBE0": 0.023, "r²SCAN": 0.023, "PBEsol": 0.022, "PBEsol on the mesh": 0.021}, "spin_in_its_sphere_in_HSE06": {"s": 0.007, "p": 0.01, "d": 0.003}, "isotropic_a_MHz": {"HSE06": 108, "DD-PBE0": 104, "r²SCAN": 107, "PBEsol": 98.2, "PBEsol on the mesh": 91.6}, "axial_b_MHz": {"HSE06": 5.44, "DD-PBE0": 4.98, "r²SCAN": 5.75, "PBEsol": 4.4, "PBEsol on the mesh": 4.46}, "principal_values_in_HSE06_MHz": [119, 104, 102], "axis_of_b_in_HSE06": "0.41 0.77 -0.48"}, {"nucleus": "⁶⁹Ga", "count": 1, "place_Å": "3.58 4.97 -2.63", "from_the_nearest_atom_with_the_most_spin_Å": 4.09, "neighbours": "4 As at 2.45 to 2.47 Å", "spin_on_each_atom": {"HSE06": 0.021, "DD-PBE0": 0.021, "r²SCAN": 0.021, "PBEsol": 0.02, "PBEsol on the mesh": 0.019}, "spin_in_its_sphere_in_HSE06": {"s": 0.007, "p": 0.009, "d": 0.002}, "isotropic_a_MHz": {"HSE06": 106, "DD-PBE0": 105, "r²SCAN": 106, "PBEsol": 101, "PBEsol on the mesh": 89.3}, "axial_b_MHz": {"HSE06": 4.74, "DD-PBE0": 4.42, "r²SCAN": 5.06, "PBEsol": 3.99, "PBEsol on the mesh": 3.99}, "principal_values_in_HSE06_MHz": [116, 102, 101], "axis_of_b_in_HSE06": "-0.41 -0.47 0.79"}, {"nucleus": "⁷⁵As", "count": 1, "place_Å": "2.16 0.76 -4.06", "from_the_nearest_atom_with_the_most_spin_Å": 2.46, "neighbours": "4 Ga at 2.44 to 2.46 Å", "spin_on_each_atom": {"HSE06": 0.056, "DD-PBE0": 0.053, "r²SCAN": 0.054, "PBEsol": 0.049, "PBEsol on the mesh": 0.05}, "spin_in_its_sphere_in_HSE06": {"s": 0.004, "p": 0.021, "d": 0.002}, "isotropic_a_MHz": {"HSE06": 83.3, "DD-PBE0": 69.3, "r²SCAN": 85.6, "PBEsol": 59.3, "PBEsol on the mesh": 53.1}, "axial_b_MHz": {"HSE06": 16.2, "DD-PBE0": 15.4, "r²SCAN": 16.5, "PBEsol": 13.9, "PBEsol on the mesh": 14.4}, "principal_values_in_HSE06_MHz": [116, 69.4, 64.8], "axis_of_b_in_HSE06": "0.66 -0.49 -0.57", "quadrupole_coupling_eQVzz/h_MHz": {"HSE06": -16.6, "DD-PBE0": -18.3, "r²SCAN": -17.6, "PBEsol": -19.4, "PBEsol on the mesh": -16.4}, "η_in_HSE06": 0.74}, {"nucleus": "⁶⁹Ga", "count": 1, "place_Å": "-2.25 -0.84 -2.85", "from_the_nearest_atom_with_the_most_spin_Å": 4.14, "neighbours": "3 As at 2.40 to 2.42 Å", "spin_on_each_atom": {"HSE06": 0.075, "DD-PBE0": 0.085, "r²SCAN": 0.077, "PBEsol": 0.092, "PBEsol on the mesh": 0.084}, "spin_in_its_sphere_in_HSE06": {"s": 0.003, "p": 0.037, "d": 0.001}, "isotropic_a_MHz": {"PBEsol": 55.8, "PBEsol on the mesh": 41.8}, "axial_b_MHz": {"HSE06": 15.0, "DD-PBE0": 18.3, "r²SCAN": 16.7, "PBEsol": 20.2, "PBEsol on the mesh": 18.4}, "principal_values_in_HSE06_MHz": [68.1, 23.4, 22.5], "axis_of_b_in_HSE06": "0.59 0.55 0.59"}], "agreement_between_methods": {"about": "Each is against HSE06. The overlap is 1 − Σ|s − s′|/Σ(|s| + |s′|) over all atoms, and is 1 where their spins are the same. The counts and the mean are over the shells above that have a principal value of 5 MHz or more in HSE06, and the mean is of the changes' sizes, in the principal value whose axis lies nearest to that of HSE06's largest.", "DD-PBE0": {"overlap_of_the_atoms'_spins": 0.94, "shells_with_the_same_sign_of_a": "7 of 7", "same_strongest_shell": true, "mean_change_in_the_largest_principal_value_percent": 11}, "r²SCAN": {"overlap_of_the_atoms'_spins": 0.98, "shells_with_the_same_sign_of_a": "7 of 7", "same_strongest_shell": true, "mean_change_in_the_largest_principal_value_percent": 6}, "PBEsol": {"overlap_of_the_atoms'_spins": 0.88, "shells_with_the_same_sign_of_a": "7 of 7", "same_strongest_shell": true, "mean_change_in_the_largest_principal_value_percent": 20}}, "host_crystal": {"space_group": "F-43m", "primitive_cell_Å": ["2.8340 -2.8341 0.0000", "-2.8340 0.0000 -2.8340", "2.8340 2.8341 0.0000"], "supercell_matrix": [[3, 6, 3], [3, 0, 3], [3, 0, -3]], "nearest_image_Å": 17}, "run_times": ["a rough start in PBEsol or PBEsol+U, an HSE06 relaxation, and the couplings in HSE06 and then in the three other methods, and in PBEsol on a mesh, in VASP (216 atoms): 10,315 s on 32 vCPUs (Intel Xeon)."]}